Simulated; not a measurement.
{"formula": "BaMg4", "space_group": "I4/mmm", "property": "optical response and colour of a metal", "method": {"name": "r²SCAN", "program": "dft", "known_error": "In our tests on 21 metals, its reflectance near 633 nm missed the measured one by 4 percentage points in the median, but by 19 to 28 in copper, TiN and AuAl₂, and in an earlier test by 38 in VN."}, "notes": ["The spectrum is that of independent particles, without local fields or spin–orbit coupling. The free electrons' damping isn't calculated, but taken as 0.1 eV. The transitions between bands are smeared by 0.1 eV, and their lifetimes, which would smooth peaks and dips, are left out.", "A reflectance is a flat surface's at normal incidence, and the colour is that of its mirror reflection in daylight. They and ε are means over polarisations. The film is free-standing and has that mean ε, and the sunlight is AM1.5G. The sphere is far smaller than the wavelength, and a value for a range is a mean over photon energy.", "The lowest plasmon is taken as the first energy at which ε₁ rises through zero with an ε₂ under 2, or under 5 if that zero is sharp. The strongest peak of energy loss can lie far higher. Over 8 eV ε₁ often grazes zero, so the plasmon can be many eV wide, and another zero could have counted. Its energy hasn't been tested against measurement."], "values": {"unscreened_plasma_energy_of_free_electrons_eV": 4.15, "least_unscreened_plasma_energy_over_polarisations_eV": 3.92, "polarisation_of_plasmon_and_onset": "none, as they are those of the mean ε", "lowest_plasmon_eV": 9.46, "interband_onset_eV": null, "reflectance_percent": {"450 nm": 72, "550 nm": 72, "633 nm": 73, "650 nm": 73}, "permittivity_at_633_nm": {"ε1": -16, "ε2": 16}, "interband_ε2": {"0.5 eV": 46, "0.75 eV": 42, "1 eV": 46, "1.25 eV": 41, "1.5 eV": 30, "2 eV": 15, "3 eV": 5.3, "5 eV": 1.7}, "plasmonic_quality_−ε1/ε2_at_633_nm": 0.98, "colour_CIELAB": {"L*": 88, "a*": 1, "b*": 1, "C*": 1}, "sunlight_absorbed_by_an_opaque_piece_percent": 29, "daylight_through_a_10_nm_film_percent": 29, "width_of_hyperbolic_range_eV": 0.0, "absorption_of_a_small_sphere_in_water_um2_per_um3": {"400 to 700 nm": 19, "700 to 1350 nm": 3.6}, "mean_interband_ε2_from_800_to_2500_nm": 41}, "structure": {"cell": {"a": 7.34, "c": 5.574}, "sites": [["Ba", "2a", 0, 0, 0], ["Mg", "8j", 0.1973, 0.5, 0]], "relaxed_in": "r²SCAN", "starting_structure": "a calculated one from the Alexandria database"}, "ground_state": {"method": "r²SCAN", "program": "dft", "energy_above_hull_meV_per_atom": 82, "magnetic_order": "none"}, "notes_on_the_results": {"notes": ["The free electrons' plasma energy is 4.15 eV (4.3 across c and 3.9 along c). With the transitions between bands, the lowest plasmon lies at 9.46 eV, where the mean ε₁ rises through zero and ε₂, with the free electrons' part, is 0.14.", "The mean ε₂ of the transitions between bands is already over 1 at 0.3 eV, the lowest energy that is looked at, so no onset is given. A clear window, in which it stays under 1 just above the plasmon, is looked for only where the plasmon lies under 5 eV.", "At 633 nm, depending on the polarisation, it reflects 75% across c and 70% along c, a contrast of 5 points.", "The absorption of a small sphere of it in water has no strong, clear peak between 0.5 and 5 eV, but rises to 286 μm² per μm³ by 5 eV. The sphere's plasmon needs ε₁ near −3.5 and a small ε₂.", "From 0.82 eV to 1.15 eV, ε₁ is negative for one polarisation and positive for another. But to count as hyperbolic it has to be larger in size than ε₂ in both, and no such range is 0.05 eV wide. Within that stretch it comes nearest at 1.04 eV, where ε is −9.4 + 50i across c and 8.8 + 44i along c."]}, "run_times": {"this_property": ["r²SCAN single point with independent-particle optics (5 atoms, 8×8×8 k-mesh, 73 bands, k·p interpolation between the k-points): 48 s on 4 vCPUs (AMD EPYC)."]}}